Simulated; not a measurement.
{"formula": "CsTl(HF2)2", "space_group": "I422", "property": "Bader charges", "method": {"name": "r²SCAN, with Bader's analysis of the density", "program": "our DFT code", "known_error": "In our tests on over 100 crystals, our DFT code's and VASP's mean charges of an element differed by 0.01 e in the median, and by about 0.3 e at most, in perchlorates, where our DFT code's match a calculation with all the electrons."}, "notes": ["A Bader charge is not an oxidation state: in a salt it's usually smaller, and in an alloy it also counts how the atoms share the space.", "Our own script averages the atoms' charges, and gives any maximum of the density on a bond between two like atoms of a non-metal or metalloid to those atoms.", "The values leave out spin–orbit coupling.", "The remaining notes are on the crystal's structure and ground state.", "Without spin–orbit coupling, the gap in r²SCAN of a halide of Tl or Pb is typically about 10% too narrow.", "With spin–orbit coupling a gap in r²SCAN is usually too narrow, so it needn't be nearer the real one than the gap without."], "values": {"mean_charges_e": {"Cs": 0.92, "Tl": 0.89, "H": 0.73, "F": -0.82}, "mean_basin_volumes_Å3": {"Cs": 33.0, "Tl": 30.9, "H": 0.9, "F": 17.1}}, "structure": {"cell": {"a": 5.962, "c": 7.569}, "sites": [["Cs", "2a", 0, 0, 0], ["Tl", "2b", 0, 0, 0.5], ["H", "4d", 0, 0.5, 0.25], ["F", "8j", 0.1351, 0.6351, 0.25]], "relaxed_in": "r²SCAN", "starting_structure": "a calculated one from the Open Quantum Materials Database"}, "ground_state": {"method": "r²SCAN", "program": "our DFT code", "energy_above_hull_meV_per_atom": 15, "magnetic_order": "none"}, "run_times": {"this_property": ["Our DFT code, r²SCAN single point with Bader charges (8 atoms, 7×7×7 k-mesh): 15 s on 4 vCPUs (Intel Xeon)."]}}